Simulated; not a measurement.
{"formula": "HfZr3W8", "space_group": "R3m", "property": "electric field gradients and quadrupole couplings", "method": {"name": "r²SCAN", "program": "dft", "known_error": "In our tests on 74 crystals, 83 quadrupole couplings of various elements lay typically 10% from the measured ones, and within 25% four times in five, though small ones can be far off."}, "notes": ["The gradients are for atoms at rest. Vzz is the tensor's principal value of largest size. A coupling is the size of eQVzz/h, for the isotope's tabulated quadrupole moment Q (Stone, IAEA, INDC(NDS)-0833, 2021). A site's number counts its element's sites in the structure's order.", "Spin–orbit coupling is left out, which can move the gradients at and beside Hf and W. In our tests it moved some heavy elements' by next to nothing, and Bi's in Bi₂Se₃ by over half.", "We haven't compared a gradient at W1, W2, W3 and W4 with measurement, so the known error doesn't cover it."], "structure": {"cell": {"a": 5.387, "c": 26.401}, "sites": [["Hf", "3a", 0, 0, 0], ["Zr", "3a", 0, 0, 0.1247], ["Zr", "3a", 0, 0, 0.4999], ["Zr", "3a", 0, 0, 0.6251], ["W", "3a", 0, 0, 0.3124], ["W", "3a", 0, 0, 0.8125], ["W", "9b", 0.1665, 0.8335, 0.896], ["W", "9b", 0.1668, 0.8332, 0.3955]], "relaxed_in": "r²SCAN", "starting_structure": "a guess, made by putting other elements into another crystal's structure, and relaxing or resizing it with learned potentials"}, "values": {"sites": {"Hf": {"Vzz_1e21_V_per_m2": -0.25, "asymmetry": 0.0, "Vzz_axis": "along c (towards a neighbouring Zr)", "isotope": "177Hf", "quadrupole_coupling_size_MHz": 20.7, "highest_NQR_line_MHz": 4.44}, "Zr1": {"Vzz_1e21_V_per_m2": 0.07, "asymmetry": 0.0, "isotope": "91Zr", "quadrupole_coupling_size_MHz": 0.281, "highest_NQR_line_MHz": 0.084}, "Zr2": {"Vzz_1e21_V_per_m2": 0.11, "asymmetry": 0.0, "isotope": "91Zr", "quadrupole_coupling_size_MHz": 0.473, "highest_NQR_line_MHz": 0.142}, "Zr3": {"Vzz_1e21_V_per_m2": -0.05, "asymmetry": 0.0, "isotope": "91Zr", "quadrupole_coupling_size_MHz": 0.219, "highest_NQR_line_MHz": 0.066}, "W1": {"Vzz_1e21_V_per_m2": -12.5, "asymmetry": 0.0}, "W2": {"Vzz_1e21_V_per_m2": -12.7, "asymmetry": 0.0}, "W3": {"Vzz_1e21_V_per_m2": -12.6, "asymmetry": 0.0}, "W4": {"Vzz_1e21_V_per_m2": -12.5, "asymmetry": 0.0}}}, "ground_state": {"method": "r²SCAN", "program": "dft", "energy_above_hull_meV_per_atom": 0, "magnetic_order": "none"}, "notes_on_the_results": {"notes": ["At Zr1, Zr2, Zr3, W1, W2, W3 and W4, a coarser mesh of k-points may change the gradient by up to a quarter, or by 0.04 × 10²¹ V/m² where it is small."]}, "run_times": {"this_property": ["r²SCAN single point with electric field gradients (12 atoms, 864 k-points): 18 s on 16 vCPUs (AMD EPYC).", "r²SCAN single point with electric field gradients (12 atoms, 500 k-points): 53 s on 4 vCPUs (AMD EPYC).", "Together these used 8.3 vCPU-minutes."]}}